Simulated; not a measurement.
{"formula": "AcAlMoO6", "space_group": "P312", "property": "electric field gradients and quadrupole couplings", "method": {"name": "r²SCAN", "program": "dft", "known_error": "In our tests on 74 crystals, 83 quadrupole couplings of various elements lay typically 10% from the measured ones, and within 25% four times in five, though small ones can be far off."}, "notes": ["The gradients are for atoms at rest. Vzz is the tensor's principal value of largest size. A coupling is the size of eQVzz/h, for the isotope's tabulated quadrupole moment Q (Stone, IAEA, INDC(NDS)-0833, 2021).", "We haven't compared a gradient at Ac with measurement, so the known error doesn't cover it.", "The values leave out spin–orbit coupling.", "The remaining notes are on the crystal's structure and ground state.", "The gap in r²SCAN is typically 20 to 30% too narrow, by our tests."], "structure": {"cell": {"a": 5.087, "c": 5.333}, "sites": [["Al", "1a", 0, 0, 0], ["Ac", "1d", "1/3", "2/3", 0.5], ["Mo", "1e", "2/3", "1/3", 0], ["O", "6l", 0.3315, 0.0544, 0.798]], "relaxed_in": "r²SCAN", "starting_structure": "a calculated one from the Alexandria database"}, "values": {"sites": {"Al": {"Vzz_1e21_V_per_m2": -0.47, "asymmetry": 0.0, "Vzz_axis": "along c", "isotope": "27Al", "quadrupole_coupling_size_MHz": 1.66, "highest_NQR_line_MHz": 0.498}, "Ac": {"Vzz_1e21_V_per_m2": -15.4, "asymmetry": 0.0}, "Mo": {"Vzz_1e21_V_per_m2": 0.53, "asymmetry": 0.0, "isotope": "95Mo", "quadrupole_coupling_size_MHz": 0.282, "highest_NQR_line_MHz": 0.085}, "O": {"Vzz_1e21_V_per_m2": 2.6, "asymmetry": 0.46, "isotope": "17O", "quadrupole_coupling_size_MHz": 1.61, "highest_NQR_line_MHz": 0.464}}}, "ground_state": {"method": "r²SCAN", "program": "dft", "energy_above_hull_meV_per_atom": 53, "magnetic_order": "none"}, "notes_on_the_results": {"notes": ["By Löwdin's projections, Al's p orbital along the axis of Vzz holds 0.43 electrons, and the two across it 0.43 each on average. These counts move charge from anions to cations, so they compare only between sites with like neighbours, and to about 0.03 electron. In our tests an imbalance of under 0.2 electron followed the gradient poorly."]}, "run_times": {"this_property": ["r²SCAN single point with electric field gradients (9 atoms, 448 k-points): 23 s on 4 vCPUs (Intel Xeon).", "r²SCAN single point (9 atoms, 448 k-points): 33 s on 4 vCPUs (Intel Xeon).", "Together these used 3.7 vCPU-minutes."]}}